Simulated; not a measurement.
{"formula": "YSc3O6", "space_group": "Ia-3", "property": "core-level shift in X-ray photoemission", "of": {"line": "O 1s", "reference": "IrO₂, in space group 136"}, "method": {"name": "r²SCAN without spin–orbit coupling, with a core electron taken out of one atom in a supercell of 40 atoms, and the valence electrons relaxed (ΔSCF). Our own script subtracts the reference crystal's result", "program": "VASP 6.6.1, with our DFT code and pydefect 0.10.1 for a charged supercell's images", "known_error": "In our tests on 16 lines of oxides with a gap, 11 shifts were 0.4 to 1.5 eV above the measured ones, by 1.1 on average, and the others, which were Ti's and those of the narrow-gap Bi₂O₂Se, were up to 0.8 below them."}, "notes": ["The hole leaves the supercell charged. The screening part includes a correction of +0.63 eV for its periodic images, with the electrons' permittivity of 4.2 that our DFT code gives in r²SCAN.", "Counted from the valence band's top, as the known error's measurements of such crystals are too, a shift tells as much of that top as of the atom's charge. Counted from the Fermi level, as most spectra are, the line would lie higher by up to that top's real distance from the conduction band. The top is r²SCAN's, whose error differs between kinds of state, so a small shift between two crystals with unlike tops may be the functional's.", "A positive shift is a higher binding energy than the reference's. The initial-state part is from the level's depth in the ground state, and the screening part is positive where the hole is screened less well than in the reference. Satellites, vibrations and surfaces are left out.", "The level's depth is from the crystal's own cell, and the screening part from two runs of the supercell with the same settings, with the hole and without. There the hole's atom is a species of its own, and the others may have softer PAW files.", "The reference was calculated at its measured structure.", "The remaining notes are on the crystal's structure and ground state.", "The gap in r²SCAN is typically 20 to 30% too narrow, by our tests."], "structure": {"cell": {"a": 10.032}, "sites": [["Y", "8a", 0, 0, 0], ["Sc", "24d", 0.2804, 0, 0.25], ["O", "48e", 0.1022, 0.1484, 0.6318]], "relaxed_in": "r²SCAN", "starting_structure": "an ordered model of a disordered alloy, made by putting other elements into a structure from the Materials Project or the Crystallography Open Database and relaxing it with the learned potential PET-OMat"}, "values": {"binding_energy_from_the_valence_band_top_eV": 527.67, "binding_energy_shift_eV": -2.33, "initial_state_part_eV": -3.94, "screening_part_eV": 1.61, "counted_from": "the valence band's top", "reference_counted_from": "the Fermi level"}, "ground_state": {"method": "r²SCAN", "program": "our DFT code", "energy_above_hull_meV_per_atom": 33, "magnetic_order": "none"}, "run_times": {"this_property": ["Our DFT code, r²SCAN DFPT permittivity and Born charges with their ground state (40 atoms, 3×3×3 k-mesh, further k-points of its own for the field's response): 28 s on 16 vCPUs (AMD EPYC).", "pydefect, image-charge correction: 2 s on 4 vCPUs (AMD EPYC).", "Its runs, timed or not, include those on its reference."]}}